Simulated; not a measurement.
{"formula": "YFe4Sb12", "space_group": "Im-3", "property": "magnetic ground state among collinear orders", "method": {"name": "r²SCAN", "program": "dft", "known_error": "On metals of V to Ni other than oxides and halides in our tests, it told rightly whether a magnet has a net moment or is an antiferromagnet in 82 of 96, made strong magnets' net moments 14% too large on average, and gave moments to 13 of 22 that have no magnetic order. Its competing phases and elements may have used any of our builds. Put on one zero, their energies agreed within 0.13 meV per atom in nine of ten, but about one magnetic run in fifty ended in another state."}, "notes": ["The moments are spins alone, and a site's is that within a sphere whose radius is about 0.4 of its atom's shortest bond.", "The values with spin–orbit coupling rest on a further run, with no atom moved and the spins started along c. All the others leave it out.", "r²SCAN puts the magnetic metals Cr, Fe and Co too low in energy beside many of their compounds, so one that has been made can seem unstable, most of all where that element is among its competing phases.", "Plain r²SCAN's moments in the antiferromagnetic metals that we tested were about right where the measured ones are large, but 1 to 2 μB too high where those are about 2 μB or less. Plain r²SCAN also gives moments, small or large, to many metals that have no magnetic order."], "caution": "Some of these results are doubtful; see the notes after them.", "structure": {"cell": {"a": 9.166}, "sites": [["Y", "2a", 0, 0, 0], ["Fe", "8c", 0.25, 0.25, 0.25], ["Sb", "24g", 0, 0.1598, 0.3342]], "relaxed_in": "r²SCAN", "starting_structure": "a calculated one from the Alexandria database"}, "values": {"magnetic_order": "antiferromagnetic", "kind_of_order_is_decided_in_this_method": true, "net_moment_μB_per_formula_unit": 0.0, "site_moments_μB": {"Fe": [1.28, -1.28]}, "with_spin_orbit": {"sizes_of_spin_moments_μB": {"Fe": 1.29}}, "without_it_on_the_same_k_points": {"sizes_of_spin_moments_μB": {"Fe": 1.29}}, "list_of_orders": [{"order": "the ground state's order (spins opposed in all of the Fe–Fe pairs at 4.56 Å)", "energy_meV_per_magnetic_atom": -29}, {"order": "spins opposed in 1/3 of the Fe–Fe pairs at 4.56 Å", "energy_meV_per_magnetic_atom": -22}, {"order": "spins opposed in 2/3 of the Fe–Fe pairs at 4.56 Å", "energy_meV_per_magnetic_atom": -15.9}, {"order": "parallel spins (0.2 μB on Y and 0.6 μB on Fe)", "energy_meV_per_magnetic_atom": 0}]}, "ground_state": {"method": "r²SCAN", "program": "dft", "energy_above_hull_meV_per_atom": 88}, "notes_on_the_results": {"notes": ["By their coarse meshes of k-points, the list's energies can be several meV off.", "Spins are opposed in all of the Fe–Fe pairs at 4.58 Å and in none at 6.48 Å. The spins form alternating (111) layers, 2.6 Å apart.", "This is the lowest state found from 15 collinear starts. The list's distances and energies, per Fe, are from rougher runs with fewer k-points, on the structure relaxed from parallel spins. With the two compared states relaxed and with the full k-points, this state lies 34 meV per Fe below parallel spins. The list leaves out further states, from −15.8 up."]}}